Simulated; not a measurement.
{"formula": "Mg4NiPd2", "space_group": "R-3m", "property": "relaxed structure and formation energy", "method": {"name": "r²SCAN", "program": "dft", "known_error": "On alloys and other crystals with few anions or none in our tests, it missed measured formation enthalpies by 0.05 eV per atom and volumes by 1.5% on average. Its competing phases and elements may have used any of our builds. Put on one zero, their energies agreed within 0.13 meV per atom in nine of ten, but about one magnetic run in fifty ended in another state."}, "notes": ["A learned potential took the relaxation's first steps, and DFT finished it. No distortion of lower symmetry was looked for, except any that an order of spins or orbitals brings, so the crystal may be unstable against one.", "The hull is built from a list of measured and predicted phases of these elements, in the same method. Most of those were relaxed by a learned potential and then loosely by DFT, which in a few left the potential's cell as it was.", "In our tests the cohesive energies of 22 transition metals missed by 0.4 eV per atom on average, and a compound carries its elements' errors in proportion.", "The states at the Fermi level are averaged over about 0.1 eV.", "A label such as Mg1 counts that element's sites, in the structure's order.", "The formation energy is relative to hcp Mg, ferromagnetic fcc Ni and fcc Pd (ferromagnetic in r²SCAN, unlike the real metal; the moments lower that metal by about 10 meV per Pd atom).", "Our list of phases has no other structure of this formula, so none was compared."], "structure": {"cell": {"a": 4.425, "c": 21.197}, "sites": [["Mg", "6c", 0, 0, 0.1269], ["Mg", "6c", 0, 0, 0.3795], ["Ni", "3a", 0, 0, 0], ["Pd", "6c", 0, 0, 0.2559]], "relaxed_in": "r²SCAN", "before_relaxation": {"source": "a calculated one from the Alexandria database", "space_group": "R-3m", "cell": {"a": 4.467, "c": 21.378}, "sites": [["Mg", "6c", 0, 0, 0.1269], ["Mg", "6c", 0, 0, 0.3792], ["Ni", "3a", 0, 0, 0], ["Pd", "6c", 0, 0, 0.2551]]}}, "values": {"formation_energy_eV_per_atom": -0.395, "energy_above_hull_meV_per_atom": 83, "cohesive_energy_eV_per_atom": 3.21, "band_gap_eV": 0.0, "states_at_fermi_level_per_eV_per_atom": 0.43, "unenhanced_sommerfeld_coefficient_mJ_per_K2_per_mol_of_atoms": 1.01, "density_g_per_cm3": 5.11, "volume_Å3_per_atom": 17.12, "magnetic_order": "none", "dimensions_of_bonding": 3, "is_polar": false, "nearest_neighbours_Å": {"Mg–Pd": 2.62, "Mg–Ni": 2.69}, "neighbours": {"Mg1": "1 Ni at 2.69 Å, 4 Pd (1 at 2.73 and 3 at 2.76 Å) and 6 Mg (3 at 3.06 and 3 at 3.07 Å)", "Mg2": "4 Pd (1 at 2.62 and 3 at 2.64 Å), 3 Ni at 2.74 Å and 3 Mg at 3.07 Å", "Ni": "8 Mg (2 at 2.69 and 6 at 2.74 Å) and 6 Pd at 3.04 Å", "Pd": "8 Mg at 2.62 to 2.76 Å and 3 Ni at 3.04 Å"}, "lowest_mixture_of_other_formulas": [{"formula": "Mg2Pd", "space_group": "Fd-3m", "share_of_atoms": 0.643, "formation_energy_eV_per_atom": -0.528, "structure_is_from": "the Materials Project"}, {"formula": "MgNi2", "space_group": "P6_3/mmc", "share_of_atoms": 0.214, "formation_energy_eV_per_atom": -0.167, "structure_is_from": "the Materials Project"}, {"formula": "MgPd", "space_group": "Pm-3m", "share_of_atoms": 0.143, "formation_energy_eV_per_atom": -0.717, "structure_is_from": "the Materials Project"}], "energy_above_that_mixture_meV_per_atom": 83}, "notes_on_the_results": {"notes": ["No lower state came from starting with parallel or opposed spins."]}, "run_times": {"relaxation_and_ground_state": ["The learned potential PET-OMat, first guess at the structure, which DFT may not use (7 atoms): 13 s on 4 vCPUs (AMD EPYC).", "r²SCAN single point, 7 runs: from 8 s (7 atoms, 256 k-points, light settings) to 21 s (14 atoms, 128 k-points, spin-polarised, light settings) on 4 vCPUs, summing to 92 s.", "r²SCAN single point, 2 runs (14 atoms, 128 k-points, spin-polarised, light settings): 11 to 14 s each on 16 vCPUs (AMD EPYC).", "r²SCAN relaxation (7 atoms, 338 k-points, 6 steps): 13 s on 4 vCPUs (AMD EPYC).", "r²SCAN single point with band energies (7 atoms, 392 k-points, bands at 213 k-points): 22 s on 4 vCPUs (Intel Xeon).", "Together these used 16 vCPU-minutes."]}}